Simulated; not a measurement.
{"formula": "SrBiO3", "space_group": "R3", "property": "refractive index and optical absorption", "method": {"name": "r²SCAN by independent particles, moved to HSE06's gap, without excitons, local fields, phonons or spin–orbit coupling", "program": "dft", "known_error": "In our tests on 54 crystals with direct gaps over 1.2 eV, it missed the refractive index measured below the gap by 3% on average, while Abbe numbers were about a quarter too high, and absorption near the edge was often only half the measured."}, "notes": ["If p, d or f levels of Bi form a band edge, spin–orbit coupling mixes them, which can brighten a weak or forbidden transition, though not one that parity forbids.", "The onsets share the error of HSE06's gap. In our tests on 150 semiconductors to which it gave 1 to 4 eV, HSE06 missed the measured gap by 0.3 eV on average, and was up to about 1 eV too narrow in ionic ones.", "Coordinates of k are in the reciprocal axes of the conventional cell.", "The remaining notes are on the crystal's structure and ground state.", "The gap in r²SCAN is typically 20 to 30% too narrow, by our tests."], "structure": {"cell": {"a": 6.001, "c": 15.801}, "sites": [["Sr", "3a", 0, 0, 0], ["Sr", "3a", 0, 0, 0.2686], ["Bi", "3a", 0, 0, 0.4842], ["Bi", "3a", 0, 0, 0.7834], ["O", "9b", 0.0628, 0.388, 0.066], ["O", "9b", 0.068, 0.7305, 0.55]], "relaxed_in": "r²SCAN", "starting_structure": "a calculated one from the Alexandria database"}, "values": {"refractive_index_at_long_wavelengths": 2.11, "electronic_permittivity": 4.47, "refractive_index_at_589_nm": 2.24, "refractive_index_at_589_nm_by_polarisation": {"across c": 2.3, "along c": 2.11}, "birefringence_at_long_wavelengths": 0.128, "birefringence_at_589_nm": 0.187, "abbe_number": 8.4, "onset_of_direct_absorption_at_1_per_μm_eV": 2.97, "onset_above_band_gap_eV": 0.05, "onset_of_direct_absorption_at_10_per_μm_eV": 2.98, "direct_absorption_at_589_nm_per_μm": 0, "efficiency_of_an_ideal_solar_cell_0.5_μm_thick_by_direct_absorption_percent": 3.3}, "ground_state": {"method": "r²SCAN", "program": "dft", "energy_above_hull_meV_per_atom": 39, "magnetic_order": "none"}, "notes_on_the_results": {"notes": ["Every transition is moved up by 0.80 eV, which makes the least direct gap 2.97 eV, as in HSE06. The band gap in HSE06 is 2.93 eV, and without phonons nothing is absorbed between the two.", "The transition across r²SCAN's least direct gap, at the zone-boundary point k = (0, 0.5, 1), is weak: its Kane energy 2|p|²/m is 0.32 eV, as a mean over polarisations (0.47 across c and 0.04 along c). No transition at that point up to 3.0 eV higher has a mean Kane energy of 1 eV. But absorption is strong just above that gap, so the transition across the least direct gap doesn't describe the edge.", "Up to 10 eV, the mean ε₂, smoothed, has 5 peaks, of which the lowest in energy and the most prominent are 4.8 at 3.1 eV, 2.8 at 4.7 eV, 5.5 at 6.3 eV and 8.7 at 7.3 eV.", "Sunlight (AM1.5G) offers 2.3 mA/cm² above the band gap of 2.93 eV, of which a film 500 nm thick on a mirror, with no reflection at its front, absorbs 1.4. With only the radiative loss of a perfect absorber with that gap, a film's efficiency would be 3.3%.", "The remaining notes are on the crystal's structure and ground state.", "The crystal lies 39 meV per atom above another structure of this formula, a measured one (COD 1008815) in space group P2_1/c."]}, "run_times": {"this_property": ["HSE06 single point with band energies (10 atoms, 4×4×4 k-mesh, bands at 1 k-point): 19 s on 16 vCPUs (AMD EPYC).", "r²SCAN single point with independent-particle optics, 2 runs (10 atoms, 100 k-points): 12 s (1 k-point for the optics, 26 empty bands) and 2.7 min (44 empty bands) on 4 vCPUs (AMD EPYC).", "Together these used 17 vCPU-minutes."]}}